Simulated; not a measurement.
{"formula": "In3AlP4", "space_group": "P-43m", "property": "surface energy and band edges", "of": {"face": "(2 1 0)", "terminations": ["P, with 2 In at 0.56 Å beneath it as cut", "P, with InAl at 0.62 Å beneath it as cut"]}, "method": {"name": "r²SCAN on a slab, with HSE06 for the band edges that are marked so", "program": "dft", "known_error": "In our tests on ten faces, ionisation energies were on average 0.4 eV off in HSE06 and 0.8 in r²SCAN, and up to 1.1 and 1.7 too low (MgO), and seven faces' affinities 0.3 and 0.4 eV off on average, and up to 0.9 and 1.2; the surface energy is untested."}, "notes": ["The band edges are the crystal's own, and leave out the face's states in the gap, which either side may hold.", "The cut parts a slightly buckled plane of atoms, and a face that ends in the whole plane can have very different values.", "The cut breaks 9.3 In–P (2.55 Å) and 1.3 Al–P (2.39 Å) bonds per nm², for the two new faces together.", "The slab's two sides differ, so its energy and stress are their means, and any pair of numbers is in the order of the terminations.", "The slab is bare and stoichiometric. A learned potential (PET-OMat) chose its cut and starting positions, from which r²SCAN relaxed it, with its middle held. A reconstruction may have been missed.", "The remaining notes are on the crystal's structure and ground state.", "The gap in r²SCAN is typically 20 to 30% too narrow, by our tests."], "caution": "Some of these results are doubtful; see the notes after them.", "values": {"mean_surface_energy_J_per_m2": 1.02, "ionisation_energy_eV": [5.02, 5.26], "electron_affinity_eV": [3.33, 3.57], "ionisation_energy_hse06_eV": [5.18, 5.45], "electron_affinity_hse06_eV": [3.17, 3.43], "filled_surface_states_above_valence_top_eV": 0.18, "empty_surface_states_below_conduction_bottom_eV": 0.36, "mean_tensile_surface_stress_averaged_over_directions_N_per_m": 1.7, "outer_atoms_move_out_from_slab_middle_A": [{"P": -0.33}, {"P": -0.33}]}, "structure": {"cell": {"a": 5.793}, "sites": [["In", "3c", 0, 0.5, 0.5], ["Al", "1a", 0, 0, 0], ["P", "4e", 0.2386, 0.2386, 0.2386]], "relaxed_in": "r²SCAN", "starting_structure": "a calculated one from the Alexandria database", "slab": {"atoms": 48, "thickness_A": 15.5, "surface_cell": {"a": 5.79, "b": 12.95, "gamma": 90.0}}}, "ground_state": {"method": "r²SCAN", "program": "dft", "energy_above_hull_meV_per_atom": 9, "magnetic_order": "none"}, "notes_on_the_results": {"notes": ["Relaxing forms new P–P bonds of 2.29 Å.", "It moves In atoms by up to 1.3 Å, so the values are of a face that has rearranged, and may no longer end as it was cut."]}, "run_times": {"this_property": ["The learned potential PET-OMat, first guess at the structure, which DFT may not use (8 atoms): 12 s on 4 vCPUs (Intel Xeon).", "The learned potential PET-OMat, screening and relaxations of candidate slabs, 3 runs (at most 128 atoms): from 55 s (1 face) to 5.1 min (9 faces) on 16 vCPUs (AMD EPYC), summing to 7.2 min.", "r²SCAN single point, 9 runs: from 18 s (40 atoms, 12 k-points, cell with vacuum) to 5.8 min (96 atoms, 25 k-points, cell with vacuum) on 16 vCPUs (AMD EPYC), summing to 12 min.", "r²SCAN single point, 11 runs: from 7 s (8 atoms, 72 k-points) to 59 s (8 atoms, 1,300 k-points) on 4 vCPUs (AMD EPYC), summing to 4.1 min.", "r²SCAN relaxation in a fixed cell, 6 runs (cell with vacuum): from 10 s (24 atoms, 9 k-points, 5 steps) to 57 s (48 atoms, 6 k-points, 10 steps) on 16 vCPUs (AMD EPYC), summing to 2.4 min.", "r²SCAN single point with band energies, 3 runs (cell with vacuum): from 25 s (32 atoms, 16 k-points, bands at 20 k-points) to 67 s (48 atoms, 8 k-points, bands at 22 k-points) on 16 vCPUs (AMD EPYC), summing to 2.3 min.", "r²SCAN single point with band energies, 2 runs (8 atoms, bands at 1 k-point): 5 s (32 k-points) and 6 s (54 k-points) on 4 vCPUs (AMD EPYC).", "HSE06 single point with band energies (8 atoms, 54 k-points, bands at 1 k-point): 14 s on 16 vCPUs (AMD EPYC).", "HSE06 single point, 3 runs (cell with vacuum): from 1.7 min (32 atoms, 3 k-points) to 2.9 min (24 atoms, 6 k-points) on 16 vCPUs (AMD EPYC), summing to 7.2 min.", "Together these used 8.7 vCPU-hours.", "These runs were for 4 cuts of its faces together."]}}